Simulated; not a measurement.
{"series": "ZrO2 with 2n La on cation sites and n anion vacancies, in a cell of 32 formula units, as a (111) film at -2% strain", "what_changes": "the number n", "about": "These values are gathered from the members' own records, and the series may have further members that aren't given here. A pair of members is compared in the methods that have both. The methods disagree on it if two put it in opposite orders, each by more than any stated margin, and it's otherwise too close to tell if one is within that margin. Signs are counted likewise. A percentage is null where the mean size is within the margin. Agreement between methods doesn't show that they're right.", "quantities": [{"quantity": "the tetragonal (P4₂/nmc) phase's energy over that of the polar phase in the film's named orientation, in meV per formula unit", "methods_and_checks": ["DFT, from structures that the learned potential PET-MAD proposed. Each semilocal functional has its own relaxations, and any other method is a single point on those of r²SCAN+rVV10. A film is a bulk cell, strained from its own composition's stress-free polar phase. This phase takes its lowest orientation on that plane in r²SCAN+rVV10, while the polar one that it's set against isn't turned. The other methods mostly keep that orientation, which needn't be their lowest. The nearest checks against measurements follow, for r²SCAN+rVV10. The tetragonal phase's energy over the monoclinic's at 0 K, against the heats of that change in hot HfO2 and ZrO2: 28% too high on 2 values (mark 30%); the change is 98% off. This missed our marks. Whether the dopants with which one lab found a high remanent polarisation (Y, La, Sr, Ba, Nd, Sm and Er) favour polar over monoclinic HfO2, at 6.25%, more than those with a low one (Al, Ga, In, Mg, Co and Ni): 42 of 42 pairs go the right way. This met our marks. The order within either group wasn't tested. Which way HfO2's phases move with more Y, Sr, Ba, Mg or Ce, against experiment: 5 of 6 go the right way. This met our marks. The wrong one is Mg's."], "members": [{"member": "n = 0 (Zr32O64)", "r²SCAN+rVV10": 8.3, "r²SCAN": 10.9, "PBEsol": 7.7, "LDA": -9.1, "HSE06": 11.9}, {"member": "n = 1 (Zr30La2O63)", "r²SCAN+rVV10": -25.6, "r²SCAN": -20.6, "PBEsol": -24.2, "LDA": -41.7, "HSE06": -19.1}, {"member": "n = 2 (Zr28La4O62)", "note": "No value, as the polar phase relaxed to a structure nearer to the tetragonal phase."}], "agreement": {"margin": 2.0, "all methods": {"on_each_member's_sign": {"agree": 1, "disagree": 1}, "on_each_pair's_order": {"agree": 1, "disagree": 0}}, "r²SCAN against r²SCAN+rVV10": {"on_each_member's_sign": {"agree": 2, "disagree": 0}, "on_each_pair's_order": {"agree": 1, "disagree": 0}, "mean_difference": 3.8, "mean_absolute_difference_as_percent_of_the_mean_size": 22.4, "mean_absolute_difference_in_changes_between_members_as_percent_of_their_mean_size": 7.1}, "PBEsol against r²SCAN+rVV10": {"on_each_member's_sign": {"agree": 2, "disagree": 0}, "on_each_pair's_order": {"agree": 1, "disagree": 0}, "mean_difference": 0.4, "mean_absolute_difference_as_percent_of_the_mean_size": 5.9, "mean_absolute_difference_in_changes_between_members_as_percent_of_their_mean_size": 5.9}, "LDA against r²SCAN+rVV10": {"on_each_member's_sign": {"agree": 1, "disagree": 1}, "on_each_pair's_order": {"agree": 1, "disagree": 0}, "mean_difference": -16.8, "mean_absolute_difference_as_percent_of_the_mean_size": 98.8, "mean_absolute_difference_in_changes_between_members_as_percent_of_their_mean_size": 3.8}, "HSE06 against r²SCAN+rVV10": {"on_each_member's_sign": {"agree": 2, "disagree": 0}, "on_each_pair's_order": {"agree": 1, "disagree": 0}, "mean_difference": 5.05, "mean_absolute_difference_as_percent_of_the_mean_size": 29.8, "mean_absolute_difference_in_changes_between_members_as_percent_of_their_mean_size": 8.6}}}, {"quantity": "the best-oriented polar phase's energy over that of the polar phase in the film's named orientation, in meV per formula unit", "methods_and_checks": ["DFT, from structures that the learned potential PET-MAD proposed. Each semilocal functional has its own relaxations, and any other method is a single point on those of r²SCAN+rVV10. A film is a bulk cell, strained from its own composition's stress-free polar phase. This phase takes its lowest orientation on that plane in r²SCAN+rVV10, while the polar one that it's set against isn't turned. The other methods mostly keep that orientation, which needn't be their lowest. The nearest checks against measurements follow, for r²SCAN+rVV10. The tetragonal phase's energy over the monoclinic's at 0 K, against the heats of that change in hot HfO2 and ZrO2: 28% too high on 2 values (mark 30%); the change is 98% off. This missed our marks. Whether the dopants with which one lab found a high remanent polarisation (Y, La, Sr, Ba, Nd, Sm and Er) favour polar over monoclinic HfO2, at 6.25%, more than those with a low one (Al, Ga, In, Mg, Co and Ni): 42 of 42 pairs go the right way. This met our marks. The order within either group wasn't tested. Which way HfO2's phases move with more Y, Sr, Ba, Mg or Ce, against experiment: 5 of 6 go the right way. This met our marks. The wrong one is Mg's."], "members": [{"member": "n = 0 (Zr32O64)", "r²SCAN+rVV10": -0.4, "r²SCAN": -0.4, "PBEsol": -0.4, "LDA": -0.3, "HSE06": -0.4}, {"member": "n = 1 (Zr30La2O63)", "r²SCAN+rVV10": -0.7, "r²SCAN": -0.7, "PBEsol": -0.7, "LDA": -0.7, "HSE06": -0.7}, {"member": "n = 2 (Zr28La4O62)", "note": "No value, as the polar phase relaxed to a structure nearer to the tetragonal phase."}], "agreement": {"margin": 2.0, "all methods": {"on_each_member's_sign": {"agree": 0, "disagree": 0, "too_close_to_tell": 2}, "on_each_pair's_order": {"agree": 0, "disagree": 0, "too_close_to_tell": 1}}, "r²SCAN against r²SCAN+rVV10": {"on_each_member's_sign": {"agree": 0, "disagree": 0, "too_close_to_tell": 2}, "on_each_pair's_order": {"agree": 0, "disagree": 0, "too_close_to_tell": 1}, "mean_difference": 0.0, "mean_absolute_difference_as_percent_of_the_mean_size": null, "mean_absolute_difference_in_changes_between_members_as_percent_of_their_mean_size": null}, "PBEsol against r²SCAN+rVV10": {"on_each_member's_sign": {"agree": 0, "disagree": 0, "too_close_to_tell": 2}, "on_each_pair's_order": {"agree": 0, "disagree": 0, "too_close_to_tell": 1}, "mean_difference": 0.0, "mean_absolute_difference_as_percent_of_the_mean_size": null, "mean_absolute_difference_in_changes_between_members_as_percent_of_their_mean_size": null}, "LDA against r²SCAN+rVV10": {"on_each_member's_sign": {"agree": 0, "disagree": 0, "too_close_to_tell": 2}, "on_each_pair's_order": {"agree": 0, "disagree": 0, "too_close_to_tell": 1}, "mean_difference": 0.05, "mean_absolute_difference_as_percent_of_the_mean_size": null, "mean_absolute_difference_in_changes_between_members_as_percent_of_their_mean_size": null}, "HSE06 against r²SCAN+rVV10": {"on_each_member's_sign": {"agree": 0, "disagree": 0, "too_close_to_tell": 2}, "on_each_pair's_order": {"agree": 0, "disagree": 0, "too_close_to_tell": 1}, "mean_difference": 0.0, "mean_absolute_difference_as_percent_of_the_mean_size": null, "mean_absolute_difference_in_changes_between_members_as_percent_of_their_mean_size": null}}}, {"quantity": "the polar phase's gap, in eV", "methods_and_checks": ["DFT, from structures that the learned potential PET-MAD proposed. Each semilocal functional has its own relaxations, and any other method is a single point on those of r²SCAN+rVV10. A film is a bulk cell, strained from its own composition's stress-free polar phase. The gap counts a defect's level. The nearest checks against measurements follow. The HSE06 gap, against a film of Hf0.5Zr0.5O2: 6% too high on 1 value (mark 10%). This met our marks."], "members": [{"member": "n = 0 (Zr32O64)", "r²SCAN+rVV10": 4.45, "r²SCAN": 4.44, "PBEsol": 3.9, "LDA": 3.94, "HSE06": 5.57}, {"member": "n = 1 (Zr30La2O63)", "r²SCAN+rVV10": 3.98, "r²SCAN": 4.04, "PBEsol": 3.54, "LDA": 3.53, "HSE06": 5.07}, {"member": "n = 2 (Zr28La4O62)", "note": "No value, as the polar phase relaxed to a structure nearer to the tetragonal phase."}], "agreement": {"margin": 0.03, "all methods": {"on_each_member's_sign": {"agree": 2, "disagree": 0}, "on_each_pair's_order": {"agree": 1, "disagree": 0}}, "r²SCAN against r²SCAN+rVV10": {"on_each_member's_sign": {"agree": 2, "disagree": 0}, "on_each_pair's_order": {"agree": 1, "disagree": 0}, "mean_difference": 0.025, "mean_absolute_difference_as_percent_of_the_mean_size": 0.8, "mean_absolute_difference_in_changes_between_members_as_percent_of_their_mean_size": 14.9}, "PBEsol against r²SCAN+rVV10": {"on_each_member's_sign": {"agree": 2, "disagree": 0}, "on_each_pair's_order": {"agree": 1, "disagree": 0}, "mean_difference": -0.495, "mean_absolute_difference_as_percent_of_the_mean_size": 11.7, "mean_absolute_difference_in_changes_between_members_as_percent_of_their_mean_size": 23.4}, "LDA against r²SCAN+rVV10": {"on_each_member's_sign": {"agree": 2, "disagree": 0}, "on_each_pair's_order": {"agree": 1, "disagree": 0}, "mean_difference": -0.48, "mean_absolute_difference_as_percent_of_the_mean_size": 11.4, "mean_absolute_difference_in_changes_between_members_as_percent_of_their_mean_size": 12.8}, "HSE06 against r²SCAN+rVV10": {"on_each_member's_sign": {"agree": 2, "disagree": 0}, "on_each_pair's_order": {"agree": 1, "disagree": 0}, "mean_difference": 1.11, "mean_absolute_difference_as_percent_of_the_mean_size": 26.2, "mean_absolute_difference_in_changes_between_members_as_percent_of_their_mean_size": 6.4}}}, {"quantity": "the barrier to uniform reversal across the cation planes, in meV per formula unit", "methods_and_checks": ["DFT, from structures that the learned potential PET-MAD proposed. Each semilocal functional has its own relaxations, and any other method is a single point on those of r²SCAN+rVV10. A film is a bulk cell, strained from its own composition's stress-free polar phase. A barrier is its top over the starting state, so it leaves out the larger climb from any lower structure on the way. Barriers have no measured values. The nearest checks against measurements follow, for r²SCAN+rVV10. The steepest slope of a uniform reversal's energy against its polarisation, on the route where it's least, against the coercive fields along c of (111) HfO2 films with Ce, Y or Zr: 7.7 times as large on 5 values (mark 50%). This missed our marks. Films switch by nuclei and moving walls."], "members": [{"member": "n = 0 (Zr32O64)", "r²SCAN+rVV10": 112.6, "r²SCAN": 126.2, "PBEsol": 119.5, "LDA": 115.5, "HSE06": 147.1}, {"member": "n = 1 (Zr30La2O63)", "r²SCAN+rVV10": 112.1, "r²SCAN": 125.5, "PBEsol": 117.3, "LDA": 113.6, "HSE06": 144.6}, {"member": "n = 2 (Zr28La4O62)", "note": "No value, as the polar phase relaxed to a structure nearer to the tetragonal phase."}], "agreement": {"margin": 2.0, "all methods": {"on_each_member's_sign": {"agree": 2, "disagree": 0}, "on_each_pair's_order": {"agree": 0, "disagree": 0, "too_close_to_tell": 1}}, "r²SCAN against r²SCAN+rVV10": {"on_each_member's_sign": {"agree": 2, "disagree": 0}, "on_each_pair's_order": {"agree": 0, "disagree": 0, "too_close_to_tell": 1}, "mean_difference": 13.5, "mean_absolute_difference_as_percent_of_the_mean_size": 12.0, "mean_absolute_difference_in_changes_between_members_as_percent_of_their_mean_size": null}, "PBEsol against r²SCAN+rVV10": {"on_each_member's_sign": {"agree": 2, "disagree": 0}, "on_each_pair's_order": {"agree": 0, "disagree": 0, "too_close_to_tell": 1}, "mean_difference": 6.05, "mean_absolute_difference_as_percent_of_the_mean_size": 5.4, "mean_absolute_difference_in_changes_between_members_as_percent_of_their_mean_size": null}, "LDA against r²SCAN+rVV10": {"on_each_member's_sign": {"agree": 2, "disagree": 0}, "on_each_pair's_order": {"agree": 0, "disagree": 0, "too_close_to_tell": 1}, "mean_difference": 2.2, "mean_absolute_difference_as_percent_of_the_mean_size": 2.0, "mean_absolute_difference_in_changes_between_members_as_percent_of_their_mean_size": null}, "HSE06 against r²SCAN+rVV10": {"on_each_member's_sign": {"agree": 2, "disagree": 0}, "on_each_pair's_order": {"agree": 0, "disagree": 0, "too_close_to_tell": 1}, "mean_difference": 33.5, "mean_absolute_difference_as_percent_of_the_mean_size": 29.8, "mean_absolute_difference_in_changes_between_members_as_percent_of_their_mean_size": null}}}, {"quantity": "the barrier on the lowest free path found, in meV per formula unit", "methods_and_checks": ["DFT, from structures that the learned potential PET-MAD proposed. Each semilocal functional has its own relaxations, and any other method is a single point on those of r²SCAN+rVV10. A film is a bulk cell, strained from its own composition's stress-free polar phase. A barrier is its top over the starting state, so it leaves out the larger climb from any lower structure on the way. On a free path the rows of atoms needn't reverse in step, so its barrier depends on the cell's size. The main method is r²SCAN+rVV10. The other methods have only the saddle that is highest in the main one. Barriers have no measured values. The nearest checks against measurements follow, for r²SCAN+rVV10. The steepest slope of a uniform reversal's energy against its polarisation, on the route where it's least, against the coercive fields along c of (111) HfO2 films with Ce, Y or Zr: 7.7 times as large on 5 values (mark 50%). This missed our marks. Films switch by nuclei and moving walls."], "members": [{"member": "n = 0 (Zr32O64)", "r²SCAN+rVV10": 24.1, "r²SCAN": 25.2, "PBEsol": 22.7, "LDA": 24.8, "HSE06": 28.8}, {"member": "n = 1 (Zr30La2O63)", "note": "Not every route had a reversed state to search towards.", "r²SCAN+rVV10": 28.6, "r²SCAN": 29.4, "PBEsol": 26.1, "LDA": 28.9, "HSE06": 33.0}, {"member": "n = 2 (Zr28La4O62)", "note": "No value, as the polar phase relaxed to a structure nearer to the tetragonal phase."}], "agreement": {"margin": 2.0, "all methods": {"on_each_member's_sign": {"agree": 2, "disagree": 0}, "on_each_pair's_order": {"agree": 1, "disagree": 0}}, "r²SCAN against r²SCAN+rVV10": {"on_each_member's_sign": {"agree": 2, "disagree": 0}, "on_each_pair's_order": {"agree": 1, "disagree": 0}, "mean_difference": 0.95, "mean_absolute_difference_as_percent_of_the_mean_size": 3.6, "mean_absolute_difference_in_changes_between_members_as_percent_of_their_mean_size": 6.7}, "PBEsol against r²SCAN+rVV10": {"on_each_member's_sign": {"agree": 2, "disagree": 0}, "on_each_pair's_order": {"agree": 1, "disagree": 0}, "mean_difference": -1.95, "mean_absolute_difference_as_percent_of_the_mean_size": 7.4, "mean_absolute_difference_in_changes_between_members_as_percent_of_their_mean_size": 24.4}, "LDA against r²SCAN+rVV10": {"on_each_member's_sign": {"agree": 2, "disagree": 0}, "on_each_pair's_order": {"agree": 1, "disagree": 0}, "mean_difference": 0.5, "mean_absolute_difference_as_percent_of_the_mean_size": 1.9, "mean_absolute_difference_in_changes_between_members_as_percent_of_their_mean_size": 8.9}, "HSE06 against r²SCAN+rVV10": {"on_each_member's_sign": {"agree": 2, "disagree": 0}, "on_each_pair's_order": {"agree": 1, "disagree": 0}, "mean_difference": 4.55, "mean_absolute_difference_as_percent_of_the_mean_size": 17.3, "mean_absolute_difference_in_changes_between_members_as_percent_of_their_mean_size": 6.7}}}, {"quantity": "the polarisation that reverses across the cation planes, in μC/cm²", "methods_and_checks": ["DFT, from structures that the learned potential PET-MAD proposed. Each semilocal functional has its own relaxations, and any other method is a single point on those of r²SCAN+rVV10. A film is a bulk cell, strained from its own composition's stress-free polar phase. The nearest checks against measurements follow, for r²SCAN+rVV10. The polarisation by the tetragonal route, against spontaneous ones inferred from Y-doped HfO2 films: 12% off on 3 values (mark 20%). This met our marks. That polarisation, against √3 times the remanent one of (111) HfO2 films with Ce, Y or Zr: 2.1 times as large on 5 values (mark 20%); the changes are 46% off; 2 of 2 go the right way. This missed our marks. A remanent value counts only the part of a film that is polar and switches."], "members": [{"member": "n = 0 (Zr32O64)", "r²SCAN+rVV10": 64.1, "r²SCAN": 65.4, "PBEsol": 64.1, "LDA": 64.1}, {"member": "n = 1 (Zr30La2O63)", "r²SCAN+rVV10": 63.9, "r²SCAN": 65.6, "PBEsol": 64.9, "LDA": 65.4}, {"member": "n = 2 (Zr28La4O62)", "note": "No value, as the polar phase relaxed to a structure nearer to the tetragonal phase."}], "agreement": {"margin": 0.3, "all methods": {"on_each_member's_sign": {"agree": 2, "disagree": 0}, "on_each_pair's_order": {"agree": 0, "disagree": 0, "too_close_to_tell": 1}}, "r²SCAN against r²SCAN+rVV10": {"on_each_member's_sign": {"agree": 2, "disagree": 0}, "on_each_pair's_order": {"agree": 0, "disagree": 0, "too_close_to_tell": 1}, "mean_difference": 1.5, "mean_absolute_difference_as_percent_of_the_mean_size": 2.3, "mean_absolute_difference_in_changes_between_members_as_percent_of_their_mean_size": null}, "PBEsol against r²SCAN+rVV10": {"on_each_member's_sign": {"agree": 2, "disagree": 0}, "on_each_pair's_order": {"agree": 0, "disagree": 0, "too_close_to_tell": 1}, "mean_difference": 0.5, "mean_absolute_difference_as_percent_of_the_mean_size": 0.8, "mean_absolute_difference_in_changes_between_members_as_percent_of_their_mean_size": null}, "LDA against r²SCAN+rVV10": {"on_each_member's_sign": {"agree": 2, "disagree": 0}, "on_each_pair's_order": {"agree": 0, "disagree": 0, "too_close_to_tell": 1}, "mean_difference": 0.75, "mean_absolute_difference_as_percent_of_the_mean_size": 1.2, "mean_absolute_difference_in_changes_between_members_as_percent_of_their_mean_size": null}}}]}